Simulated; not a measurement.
{"property": "adsorption energy", "adsorbate": "RuO4", "adsorbate_name": "ruthenium tetroxide", "adsorbate_formula": "O4Ru", "surface": "bare monoclinic HfO₂(001)", "series": ["Adsorption of compounds of Ru on bare monoclinic HfO₂(001), changing the ligands", "Adsorption of RuO4 on monoclinic HfO₂(001), changing how the surface is ended"], "definition": "The energy of the slab with one adsorbate, less those of the relaxed clean slab and the free adsorbate, so that a negative one means binding. It has no zero-point, thermal or spin–orbit term.", "method": "Plane-wave PAW DFT, with a dipole correction and Gaussian smearing of 0.01 eV, extrapolated to none. r²SCAN+rVV10 relaxed the slabs at a cutoff of 570 eV with the Γ point. rev-vdW-DF2, RPBE-D3, HSE06-D3 and ωB97M-V are self-consistent single points on those structures, at 510 eV (570 for ωB97M-V). D3 is the dftd3 library's, with zero damping for RPBE and Becke–Johnson damping for HSE06. The free adsorbate is in a box, at Γ. The DFT code's cutoffs are the middle of a smooth edge, and its single points have its search for lower electronic states. The slab's runs have no spin, and that with the adsorbate was tested for a magnetic state.", "slab": "The slab was cut from the bulk crystal, with 4 trilayers, of which the lowest is held. Its back is bare and relaxed. Its cell has 64 O and 32 Hf, and one adsorbate on one side, which is 0.95 per nm².", "search": "The learned potential PET-MAD with D3 and another learned potential proposed poses from 208 starts and 48 further moves. DFT took a few steps in 10 trials, and went on to relax 3. The search was for the whole molecule, and didn't look for its reactions, whose products may lie much lower. Starts were put in contact, so a barrier may lie between the gas and a structure here.", "known_errors": "Against 25 measured energies of small molecules on bare MgO, TiO₂ and ZnO, r²SCAN+rVV10 passed our check. It missed them by 0.12 eV on average (20% of their mean), always binding too strongly, and changes between like cases by 0.08 eV (23%). The other methods' errors in the energies were 9% in rev-vdW-DF2, 17% in RPBE-D3, 24% in HSE06-D3 and 19% in ωB97M-V. None of those adsorbates had Ru, so this case counts as unchecked. In 76 adsorptions of molecules on silicon and, less often, its oxide and nitride, mostly weak ones, the mean differences from our values corrected to CCSD(T) were 8% (0.05 eV) for r²SCAN+rVV10, 10% for rev-vdW-DF2, 12% for ωB97M-V, 15% for RPBE-D3 and 17% for HSE06-D3. In 70 random cases, two searches that were at least as thorough as this one differed by over 0.05 eV in five (by up to 1.2 eV, or about 50%), and in a sixth only one of them found a minimum with the molecule whole. So a lower structure is missed in a few per cent or more. In 25 cases, 1.3 to 2 times the area moved the energy by 0.02 eV on average (1%), and 0.19 at most. In 27 cases on nine crystalline faces, a slab half as thick again moved it by 0.01 eV on average (1%) and 0.08 at most, but on rutile TiO₂(110) the thickness moved it by up to 0.3 eV (12%).", "notes": ["The energies here count from a higher, metastable form."], "adsorption_energy_eV": {"r²SCAN+rVV10": -3.09, "rev-vdW-DF2": -2.2, "RPBE-D3": -1.23, "HSE06-D3": -3.58, "ωB97M-V": -4.13}, "agreement": "The 5 functionals agree on the sign. They span 2.90 eV, or 94% of r²SCAN+rVV10's value.", "in_r²SCAN+rVV10": {"geometry": {"about": "A bond here is a distance within 0.4 Å of the sum of two covalent radii, or 0.3 Å with H.", "binding": "2 of its O are each bonded to 2 Hf of the surface; its Ru is bonded to 1 O of the surface; 1 of its O is bonded to 1 Hf and 1 O of the surface. Within the slab 1 Hf–O bond opened and 1 Hf–O bond formed.", "bonds_to_the_surface": {"adsorbate O (which had bonds to 1 Ru) to surface Hf (which had bonds to 5 O)": {"ang": [2.14, 2.17, 2.34], "bond_index_ICOBI": [0.49, 0.44, 0.31]}, "adsorbate O (which had bonds to 1 Ru) to surface Hf (which had bonds to 6 O)": {"ang": [2.15, 2.2], "bond_index_ICOBI": [0.49, 0.42]}, "adsorbate Ru (which had bonds to 4 O) to surface O (which had bonds to 2 Hf)": {"ang": [1.92], "bond_index_ICOBI": [0.71]}, "adsorbate O (which had bonds to 1 Ru) to surface O (which had bonds to 2 Hf)": {"ang": [1.43], "bond_index_ICOBI": [0.96]}}, "height_of_its_lowest_O_over_the_outermost_O_ang": 0.19, "its_most_changed_bonds_free_and_adsorbed_ang": {"Ru–O": [[1.682, 1.944], [1.682, 1.885], [1.682, 1.863], [1.682, 1.637]]}, "largest_move_in_the_slab_but_for_H_ang": {"O": 1.15}, "shortest_distance_to_its_periodic_images_ang": 7.77}, "parts_of_the_energy_eV": {"straining_the_slab": 4.85, "straining_the_adsorbate": 4.75, "joining_the_two_in_those_shapes": -12.69}, "rVV10's_term_within_the_whole_eV": -0.57, "bader_charges_e": {"net_on_the_adsorbate's_atoms": -1.16, "at_its_closest_bonds_before_and_after": {"surface Hf (which had bonds to 6 O)": [2.67, 2.7], "adsorbate Ru (which had bonds to 4 O)": [2.42, 2.13], "surface Hf (which had bonds to 5 O)": [2.65, 2.65], "adsorbate O (which had bonds to 1 Ru)": [-0.61, -1.08]}}, "dipole_of_the_free_adsorbate_debye": 0.0, "shift_of_the_vacuum_level_on_adsorption_eV": 0.07, "vibrations": {"about": "Harmonic and unscaled. The slab is fixed but for atoms bonded to the adsorbate (unless 6.5 or more times as heavy as their partner), so some modes are partly the slab's. The zero-point change is with all of it fixed. The adsorbed list has only modes with over 12% of their kinetic energy on the adsorbate, so it may lack the Ru–O stretching against the surface, in which mostly the slab's lighter atom moves. Modes against the surface are rough, and those under 100 cm⁻¹ aren't listed.", "free_per_cm": [987, 986, 986, 966, 363, 363, 363, 336, 336], "adsorbed_per_cm": [1045, 874, 776, 711, 613, 591, 561, 506, 458, 441, 424, 369, 341, 308, 280, 215, 204, 188, 173, 139, 110], "change_of_zero_point_energy_on_adsorption_eV": 0.07}, "other_relaxed_structures": [{"binding": "2 of its O are each bonded to 2 Hf of the surface; its Ru is bonded to 1 O of the surface; 1 of its O is bonded to 1 Hf and 1 O of the surface. Within the slab 1 Hf–O bond opened.", "closest_bonds": ["adsorbate O (which had bonds to 1 Ru) to surface Hf (which had bonds to 5 O), 2.04 Å", "adsorbate Ru (which had bonds to 4 O) to surface O (which had bonds to 2 Hf), 1.85 Å"], "energy_from_the_same_zero_eV": -3.03}, {"binding": "1 of its O is bonded to 1 Hf of the surface; 1 of its O is bonded to 2 Hf of the surface; its Ru is bonded to 1 O of the surface; 1 of its O is bonded to 1 Hf and 1 O of the surface.", "closest_bonds": ["adsorbate O (which had bonds to 1 Ru) to surface Hf (which had bonds to 5 O), 2.02 Å", "adsorbate O (which had bonds to 1 Ru) to surface Hf (which had bonds to 5 O), 2.04 Å"], "energy_from_the_same_zero_eV": -3.03}], "structure": {"about": "In Å, from the slab's nearest atom, with z along the outward normal.", "cell_ang": [[10.179, 0.0, 0.0], [0.0, 10.368, 0.0], [0.0, 0.0, 27.0]], "adsorbate": ["Ru -2.45 -1.20 1.07", "O -1.34 0.25 0.42", "O -1.22 -2.31 0.21", "O -2.44 -1.37 2.70", "O -3.76 0.04 0.51"], "nearest_atoms_of_the_slab": ["O 0.00 0.00 0.00", "O -3.65 -2.41 0.16", "Hf -2.90 1.52 -0.77", "Hf 0.39 -1.76 -1.10", "Hf -2.30 -3.84 -0.88", "Hf -5.05 -0.96 -0.96", "O -0.86 -3.15 -2.05", "O -3.47 -0.03 -2.06", "O -6.40 0.18 -0.13", "O -3.95 2.85 0.15", "O 1.57 -2.89 0.03", "O -1.12 -5.23 -0.13", "O -1.41 2.58 -1.51", "O -0.73 -0.54 -2.71", "O 1.20 2.69 0.15", "O -3.49 -2.80 -2.49", "O -3.86 2.47 -2.46"]}}, "orbital_levels_from_the_vacuum_eV": {"about": "A thin slab's edges differ from a thick crystal's, and may be those of either face. An empty level within 1.2 eV of the vacuum is left out.", "r²SCAN+rVV10": {"clean_slab_over_the_whole_zone": {"highest_filled": -7.39, "lowest_empty": -3.16}, "free_adsorbate": {"highest_filled": -9.23, "lowest_empty": -5.73}, "with_the_adsorbate_on_the_mesh": {"highest_filled": -7.45, "lowest_empty": -5.39, "shares_of_those_on_the_adsorbate": [0.01, 0.82]}}, "HSE06": {"clean_slab_over_the_whole_zone": {"highest_filled": -8.09, "lowest_empty": -2.76}, "free_adsorbate": {"highest_filled": -10.05, "lowest_empty": -5.56}, "with_the_adsorbate_on_the_mesh": {"highest_filled": -8.15, "lowest_empty": -5.09, "shares_of_those_on_the_adsorbate": [0.0, 0.84]}}}, "runs_below": "They are those on the slab with its adsorbate, and any that ran out of memory. The references' had like inputs, and are left out with their warnings. The first steps were stopped after six on purpose, which the DFT code can call a failure.", "run_times": ["relaxations with a learned potential, and not DFT (101 atoms): 31 s on one shared H100.", "search for poses with the learned potential PET-MAD-S 1.6.0 and D3 (101 atoms): 1,144 s on 16 vCPUs (AMD EPYC).", "r²SCAN+rVV10 first steps from several poses in the DFT code, 3 runs (101 atoms): 259 to 649 s each on 8 vCPUs (Intel Xeon).", "r²SCAN+rVV10 forces at displaced structures, for vibrations, in the DFT code (101 atoms): 2,366 s on 8 vCPUs (Intel Xeon).", "r²SCAN+rVV10 single point, 3 runs (101 atoms): 372 to 847 s each on 8 vCPUs (AMD EPYC, Intel Xeon).", "rev-vdW-DF2 and RPBE single points (101 atoms): 108 s on 8 vCPUs (Intel Xeon).", "HSE06 single point (101 atoms): 661 s on 8 vCPUs (Intel Xeon).", "ωB97M-V single point (101 atoms): 3,001 s on 8 vCPUs (Intel Xeon)."]}